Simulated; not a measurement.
{"formula": "La5AuSe4", "space_group": "Immm", "property": "surface energy and work function", "of": {"face": "(0 1 1)", "termination": "half a plane of Au, with La at 0.59 Å beneath it as cut"}, "method": {"name": "r²SCAN+rVV10 on a slab", "program": "dft", "known_error": "In our r²SCAN tests, work functions were 0.2 eV too low on average and up to 0.7 (37 faces of 16 crystals), and five elements' mean surface energies within 21% of measurement; compounds' are untested."}, "notes": ["The surface stress is rough: in our test on one face of a metal, it went from 0.8 to 1.9 N/m with the mesh and the thickness.", "The cut leaves half of one plane on each side, and a face that ends in a whole plane can have very different values.", "The slab is bare and stoichiometric. A learned potential (PET-OMat) chose its cut and starting positions, from which r²SCAN+rVV10 relaxed it. A reconstruction may have been missed, and no other thickness was tried.", "The values leave out spin–orbit coupling."], "values": {"surface_energy_J_per_m2": 1.03, "work_function_eV": 2.76, "tensile_surface_stress_averaged_over_directions_N_per_m": 0.7, "outer_atoms_move_out_from_slab_middle_A": {"Au": -0.04}}, "structure": {"cell": {"a": 4.279, "b": 6.144, "c": 21.75}, "sites": [["La", "2a", 0, 0, 0], ["La", "4i", 0, 0, 0.199], ["La", "4i", 0, 0, 0.4002], ["Au", "2d", 0.5, 0, 0.5], ["Se", "4j", 0.5, 0, 0.1011], ["Se", "4j", 0.5, 0, 0.299]], "relaxed_in": "r²SCAN+rVV10", "starting_structure": "a calculated one from the Alexandria database", "slab": {"atoms": 60, "thickness_A": 17.7, "surface_cell": {"a": 4.28, "b": 22.6, "gamma": 90.0}}}, "ground_state": {"method": "r²SCAN+rVV10", "program": "dft", "energy_above_hull_meV_per_atom": 24, "magnetic_order": "none"}, "notes_on_the_results": {"notes": ["The cut breaks 8.3 La–Se (3.07 Å) and 6.2 La–Au (3.05 to 3.07 Å) bonds per nm², for the two new faces together.", "Another cut of this face gives 1.04 J/m², as the mean of its two sides."]}, "run_times": {"this_property": ["The learned potential PET-OMat, first guess at the structure, which DFT may not use (10 atoms): 8 s on 4 vCPUs (AMD EPYC).", "The learned potential PET-OMat, screening and relaxations of candidate slabs, 3 runs (at most 112 atoms): from 25 s (1 face) to 3.8 min (14 faces) on 16 vCPUs, summing to 5.2 min.", "r²SCAN+rVV10 relaxation in a fixed cell, 7 runs (cell with vacuum): from 19 s (10 atoms, 54 k-points, 5 steps) to 2.1 min (60 atoms, 18 k-points, 5 steps) on 16 vCPUs, summing to 9.2 min.", "r²SCAN+rVV10 single point, 12 runs: from 28 s (10 atoms, 702 k-points) to 2.5 min (20 atoms, 378 k-points) on 16 vCPUs, summing to 12 min.", "Together these used 7.2 vCPU-hours.", "These runs were for 7 cuts of its faces together."]}}